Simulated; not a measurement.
{"formula": "CrAu2", "space_group": "C2/m", "property": "relaxed structure and formation energy", "method": {"name": "r²SCAN", "program": "our DFT code", "known_error": "On magnetic metals in our tests, it missed measured formation enthalpies by 0.08 eV per atom and volumes by 2% on average. Its competing phases and elements may have used any of our builds. Put on one zero, their energies agreed within 0.13 meV per atom in nine of ten, but about one magnetic run in fifty ended in another state."}, "notes": ["A learned potential took the relaxation's first steps, and DFT finished it. No distortion of lower symmetry was looked for, except any that an order of spins or orbitals brings, so the crystal may be unstable against one.", "The values with spin–orbit coupling rest on a further run, with no atom moved and the spins started along c. All the others leave it out. In our tests on six compounds, our DFT code and VASP differed by 0.01 eV per atom on average in the coupling's effect on the formation energy.", "The hull is built from a list of measured and predicted phases of these elements, in the same method. Most of those were relaxed by a learned potential and then loosely by DFT, which in a few left the potential's cell as it was.", "In our tests the cohesive energies of 22 transition metals missed by 0.4 eV per atom on average, and a compound carries its elements' errors in proportion.", "The states at the Fermi level are averaged over about 0.1 eV.", "The crystal's structure is within 0.1 Å of space group Immm.", "The formation energy is relative to antiferromagnetic bcc Cr and fcc Au.", "r²SCAN puts the magnetic metals Cr, Fe and Co too low in energy beside many of their compounds, so one that has been made can seem unstable, most of all where that element is among its competing phases. In our tests, the formation energies of CoSb, Co₂P, Zr₂Co, HfCo₂, FeGe, FeSi and Cr₃Si lay about 0.1 to 0.2 eV per atom above measured ones, but those of Pt's alloys with Cr or Fe (CrPt₃, FePt, FePt₃ and Fe₃Pt) lay about as far below.", "r²SCAN can give a metal moments that are too large, or that the real one lacks, and can choose the wrong order.", "r²SCAN's large moments on Cr made several metals' volumes over 5% too large in our tests."], "values": {"formation_energy_eV_per_atom": -0.104, "energy_above_hull_meV_per_atom": 6, "cohesive_energy_eV_per_atom": 3.55, "band_gap_eV": 0.0, "states_at_fermi_level_per_eV_per_atom": 0.37, "unenhanced_sommerfeld_coefficient_mJ_per_K2_per_mol_of_atoms": 0.87, "density_g_per_cm3": 14.74, "volume_Å3_per_atom": 16.74, "magnetic_order": "antiferromagnetic", "kind_of_order_is_decided_in_this_method": true, "net_moment_μB_per_formula_unit": 0.0, "formation_energy_with_spin_orbit_eV_per_atom": -0.116, "band_gap_with_spin_orbit_eV": 0.0, "states_at_fermi_level_with_spin_orbit_per_eV_per_atom": 0.39, "dimensions_of_bonding": 3, "is_polar": false, "nearest_neighbours_Å": {"Cr–Au": 2.81}, "neighbours": {"Cr": "10 Au (4 at 2.81, 4 at 2.84 and 2 at 2.93 Å) and 2 Cr at 2.98 Å [cuboctahedron]", "Au": "5 Cr (2 at 2.81, 2 at 2.84 and 1 at 2.93 Å) and 7 Au (1 at 2.82, 4 at 2.88 and 2 at 2.98 Å) [cuboctahedron]"}, "lowest_mixture_of_other_formulas": [{"formula": "CrAu4", "space_group": "I4/m", "share_of_atoms": 0.556, "formation_energy_eV_per_atom": -0.08, "structure_is_from": "the Materials Project"}, {"formula": "CrAu", "space_group": "P4/mmm", "share_of_atoms": 0.444, "formation_energy_eV_per_atom": -0.147, "structure_is_by_analogy": true}], "energy_above_that_mixture_meV_per_atom": 6}, "structure": {"cell": {"a": 9.138, "b": 3.887, "c": 2.976, "beta": 108.13}, "sites": [["Cr", "2a", 0, 0, 0], ["Au", "4i", 0.3374, 0, 0.3342]], "relaxed_in": "r²SCAN", "before_relaxation": {"source": "a calculated one from the Alexandria database", "space_group": "I4/mmm", "cell": {"a": 3.42, "c": 8.834}, "sites": [["Cr", "2a", 0, 0, 0], ["Au", "4e", 0, 0, 0.3392]]}}, "notes_on_the_results": {"notes": ["The crystal's relaxation began in space group I4/mmm with 3 atoms in the primitive cell, and didn't keep that symmetry.", "No other structure of this formula was found to lie lower."]}, "run_times": {"relaxation_and_ground_state": ["The learned potential PET-OMat, first guess at the structure, which DFT may not use (3 atoms): 9 s on 4 vCPUs (AMD EPYC).", "Our DFT code, r²SCAN single point, 12 runs (spin-polarised): from 3 s (3 atoms, 600 k-points, light settings) to 56 s (6 atoms, 972 k-points) on 4 vCPUs, summing to 4.3 min.", "Our DFT code, r²SCAN single point (6 atoms, 300 k-points, spin-polarised, light settings): 3 s on one H100 GPU.", "Our DFT code, r²SCAN relaxation, 4 runs (spin-polarised): from 11 s (6 atoms, 384 k-points, 6 steps) to 54 s (3 atoms, 4,000 k-points, 6 steps) on 4 vCPUs, summing to 1.9 min.", "Our DFT code, r²SCAN relaxation, 3 runs (6 atoms, spin-polarised): from 8 s (480 k-points, 9 steps) to 51 s (972 k-points, 7 steps) on 16 vCPUs, summing to 72 s.", "Our DFT code, r²SCAN relaxation (6 atoms, 450 k-points, spin-polarised, 7 steps): 5 s on one H100 GPU.", "Our DFT code, r²SCAN single point with band energies (6 atoms, 972 k-points, bands at 577 k-points, spin-polarised): 25 s on 16 vCPUs (Intel Xeon).", "Our DFT code, r²SCAN single point with density of states (6 atoms, 240 k-points, 1,920-point k-mesh for the density of states, spin-polarised): 13 s on 16 vCPUs (Intel Xeon).", "Our DFT code, r²SCAN+SOC single point with density of states (6 atoms, 240 k-points, 1,920-point k-mesh for the density of states): 5 s on one H100 GPU.", "Together these used 55 vCPU-minutes and 12 s of an H100."]}}